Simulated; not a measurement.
{"series": "Sharp joins with PdSi(010)", "what_changes": "the other conductor, and with it the match of the lattices", "about": "These values are gathered from the members' own records, and the series may have further members that aren't given here. A pair of members is compared in the methods that have both. The methods disagree on it if two put it in opposite orders, each by more than any stated margin, and it's otherwise too close to tell if one is within that margin. Signs are counted likewise. A percentage is null where the mean size is within the margin. Agreement between methods doesn't show that they're right.", "quantities": [{"quantity": "the specific resistance at 300 K, in fΩ m²", "methods_and_checks": ["Landauer transmission at zero bias between perfect leads, by plane-wave DFT, with every method on one structure. The value is 1/G − (1/G₁ + 1/G₂)/2, where G₁ and G₂ are the ballistic conductances of the two leads alone. This method missed its lab check. On sharp joins of 27 pairs of elemental metals, the main method differed from the resistances measured in cold, mostly sputtered multilayers by a factor of 1.8 on average, with 16 too high, and several off by over threefold. A magnet counted by a quarter of the sum of its two spins' resistances. Without the 4 pairs that mix most in those samples the mean factor was 1.6. Where two pairs' measurements differ by over 75%, it ordered them rightly 83% of the time. Through a layer of h-BN it was many orders of magnitude under the one measurement, whose transferred sheet may not have been in clean contact. We found no usable measurement for a conducting liner, a residue or a compound's join."], "members": [{"member": "Cu(111)", "note": "24:4 cells of Cu:PdSi, with their closest rows 5° apart and strains of up to 1.4%. Other forms, in r²SCAN: 1.11 (0.03 J/m² higher).", "r²SCAN": 1.02, "PBEsol": 0.989, "LAK": 1.04}, {"member": "Mo(110)", "note": "15:3 cells of Mo:PdSi, with their closest rows 2° apart and strains of up to 2.6%. In r²SCAN, PBEsol and LAK: a crystal's potential in the slab strays from its bulk's by over 0.15 eV somewhere, so the slab may be too short.", "r²SCAN": 2.54, "PBEsol": 2.43, "LAK": 2.65}, {"member": "Ru(0001)", "note": "16:3 cells of Ru:PdSi, with their closest rows 9° apart and strains of up to 1.6%. In r²SCAN, PBEsol and LAK: a crystal's potential in the slab strays from its bulk's by over 0.15 eV somewhere, so the slab may be too short. Other forms, in r²SCAN: 1.81 (0.03 J/m² higher).", "r²SCAN": 1.85, "PBEsol": 1.81, "LAK": 1.87}], "agreement": {"margin": 0.02, "all methods": {"on_each_member's_sign": {"agree": 3, "disagree": 0}, "on_each_pair's_order": {"agree": 3, "disagree": 0}}, "PBEsol against r²SCAN": {"on_each_member's_sign": {"agree": 3, "disagree": 0}, "on_each_pair's_order": {"agree": 3, "disagree": 0}, "mean_difference": -0.0603, "mean_absolute_difference_as_percent_of_the_mean_size": 3.3, "mean_absolute_difference_in_changes_between_members_as_percent_of_their_mean_size": 5.2}, "LAK against r²SCAN": {"on_each_member's_sign": {"agree": 3, "disagree": 0}, "on_each_pair's_order": {"agree": 3, "disagree": 0}, "mean_difference": 0.05, "mean_absolute_difference_as_percent_of_the_mean_size": 2.8, "mean_absolute_difference_in_changes_between_members_as_percent_of_their_mean_size": 5.9}}}, {"quantity": "the work of adhesion (the least, where several interfaces were parted), in J/m²", "methods_and_checks": ["Plane-wave DFT, at 0 K, with the other methods as single points. Works of adhesion missed our lab check, on 12 similar pairs, nearly all with Cu. Clean cells at 0 K differed from the measurements, most of which were made hot, by 99% of their size on average (10 too high)."], "members": [{"member": "Cu(111)", "note": "24:4 cells of Cu:PdSi, with their closest rows 5° apart and strains of up to 1.4%.", "r²SCAN": 2.44, "PBEsol": 2.6, "RPBE": 1.73}, {"member": "Mo(110)", "note": "15:3 cells of Mo:PdSi, with their closest rows 2° apart and strains of up to 2.6%.", "r²SCAN": 3.52, "PBEsol": 3.72, "RPBE": 2.92}, {"member": "Ru(0001)", "note": "16:3 cells of Ru:PdSi, with their closest rows 9° apart and strains of up to 1.6%.", "r²SCAN": 3.63, "PBEsol": 3.87, "RPBE": 2.95}], "agreement": {"margin": 0.05, "all methods": {"on_each_member's_sign": {"agree": 3, "disagree": 0}, "on_each_pair's_order": {"agree": 2, "disagree": 0, "too_close_to_tell": 1}}, "PBEsol against r²SCAN": {"on_each_member's_sign": {"agree": 3, "disagree": 0}, "on_each_pair's_order": {"agree": 3, "disagree": 0}, "mean_difference": 0.2, "mean_absolute_difference_as_percent_of_the_mean_size": 6.3, "mean_absolute_difference_in_changes_between_members_as_percent_of_their_mean_size": 6.7}, "RPBE against r²SCAN": {"on_each_member's_sign": {"agree": 3, "disagree": 0}, "on_each_pair's_order": {"agree": 2, "disagree": 0, "too_close_to_tell": 1}, "mean_difference": -0.663, "mean_absolute_difference_as_percent_of_the_mean_size": 20.8, "mean_absolute_difference_in_changes_between_members_as_percent_of_their_mean_size": 9.2}}}]}